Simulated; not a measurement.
{"formula": "BaAgIn", "space_group": "Pnma", "property": "Bader charges", "method": {"name": "r²SCAN, with Bader's analysis of the density", "program": "our DFT code", "known_error": "In our tests on over 100 crystals, our DFT code's and VASP's mean charges of an element differed by 0.01 e in the median, and by about 0.3 e at most, in perchlorates, where our DFT code's match a calculation with all the electrons."}, "notes": ["A Bader charge is not an oxidation state: in a salt it's usually smaller, and in an alloy it also counts how the atoms share the space.", "Our own script averages the atoms' charges, and gives any maximum of the density on a bond between two like atoms of a non-metal or metalloid to those atoms.", "Electrons between the atoms, as in an electride, count as an atom's unless the density has a maximum there."], "structure": {"cell": {"a": 8.101, "b": 5.105, "c": 8.632}, "sites": [["Ba", "4c", 0.0315, 0.25, 0.18], ["Ag", "4c", 0.298, 0.25, 0.8849], ["In", "4c", 0.1525, 0.25, 0.5683]], "relaxed_in": "r²SCAN", "starting_structure": "a calculated one from the Alexandria database"}, "values": {"mean_charges_e": {"Ba": 1.17, "Ag": -0.81, "In": -0.36}, "mean_basin_volumes_Å3": {"Ba": 29.1, "Ag": 29.2, "In": 30.9}}, "ground_state": {"method": "r²SCAN", "program": "our DFT code", "energy_above_hull_meV_per_atom": 46, "magnetic_order": "none"}, "run_times": {"this_property": ["Our DFT code, r²SCAN single point with Bader charges (12 atoms, 240 k-points): 20 s on 16 vCPUs (Intel Xeon)."]}}